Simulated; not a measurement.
{"formula": "BiBS3O12", "space_group": "C2/c", "property": "orbital make-up of the electronic states", "method": {"name": "r²SCAN, with Löwdin's projections of the states", "program": "our DFT code", "known_error": "In our tests on 61 crystals, our DFT code and VASP agreed within 0.05 eV on a centre and 1 point on a share nine times in ten, but another choice of orbitals often changes a share by 10 to 60% of itself, and typically moves a centre by 0.1 eV, or by 0.3 for an early metal's d and 0.7 for a metal's p."}, "notes": ["Our DFT code projects the states on free atoms' orbitals, made orthogonal by Löwdin's method, and our own script averages over energy, so counts and shares are approximate.", "A shell's centre is the mean energy of the middle 80% of its filled states, over all its element's atoms, and its marks are the means around their 10% and 90% points. Its count includes its share of the bonds, so a formally empty shell has one too.", "Energies are from the valence-band top, and states are counted down to −12 eV, or −17 for Bi 6s. A shell may have gaps between its marks, so its centre is a mean and needn't be a level. Weight in a distant band can pull a mark far out, and the centre too.", "The shares of the highest filled and the lowest empty state are means over any states that are degenerate with them. Those within 0.3 eV can differ, since a flatter band nearby can outweigh that state.", "The rest of the states lies in shells that aren't named, such as most elements' outer s, or in no orbital, as between the atoms.", "These states are calculated without spin–orbit coupling, which would split Bi 6p.", "The remaining notes are on the crystal's structure and ground state.", "With spin–orbit coupling a gap in r²SCAN is usually too narrow, so it needn't be nearer the real one than the gap without."], "caution": "Some of these results are doubtful; see the notes after them.", "values": {"filled_shells": {"Bi 6s": {"electrons_per_atom": 1.9, "centre_eV": -7.72, "lower_mark_eV": -11.2, "upper_mark_eV": -1.6}, "Bi 6p": {"electrons_per_atom": 1.1, "centre_eV": -5.91, "lower_mark_eV": -8.6, "upper_mark_eV": -2.0}, "B 2p": {"electrons_per_atom": 1.1, "centre_eV": -7.85, "lower_mark_eV": -10.6, "upper_mark_eV": -3.4}, "S 3p": {"electrons_per_atom": 1.3, "centre_eV": -6.41, "lower_mark_eV": -9.5, "upper_mark_eV": -3.1}, "O 2p": {"electrons_per_atom": 4.8, "centre_eV": -3.07, "lower_mark_eV": -7.9, "upper_mark_eV": -0.5}}, "shares_within_0.3_eV_of_the_valence_band_top_percent": {"O 2p": 97, "Bi 6s": 1, "the rest": 1}, "shares_within_0.3_eV_of_the_conduction_band_bottom_percent": {"Bi 6p": 68, "O 2p": 9, "S 3p": 4, "the rest": 19}, "shares_of_the_highest_filled_state_percent": {"O 2p": 96, "Bi 6s": 2, "the rest": 1}, "shares_of_the_lowest_empty_state_percent": {"Bi 6p": 69, "O 2p": 7, "S 3p": 5, "the rest": 18}}, "structure": {"cell": {"a": 13.614, "b": 11.55, "c": 11.179, "beta": 93.21}, "sites": [["Bi", "8f", 0.1842, 0.0541, 0.1556], ["B", "8f", 0.0001, 0.3313, 0.5311], ["S", "8f", 0.0735, 0.1498, 0.422], ["S", "8f", 0.1266, 0.4854, 0.0778], ["S", "8f", 0.1387, 0.2008, 0.8594], ["O", "8f", 0.025, 0.1325, 0.1337], ["O", "8f", 0.037, 0.2534, 0.88], ["O", "8f", 0.041, 0.4323, 0.5977], ["O", "8f", 0.0776, 0.3672, 0.0599], ["O", "8f", 0.0786, 0.275, 0.4692], ["O", "8f", 0.0936, 0.0721, 0.5223], ["O", "8f", 0.117, 0.1079, 0.7746], ["O", "8f", 0.1506, 0.1468, 0.3367], ["O", "8f", 0.176, 0.4816, 0.4721], ["O", "8f", 0.1842, 0.4765, 0.1887], ["O", "8f", 0.1819, 0.1602, 0.9744], ["O", "8f", 0.1987, 0.2918, 0.8093]], "relaxed_in": "r²SCAN", "starting_structure": "a calculated one from the Open Quantum Materials Database"}, "ground_state": {"method": "r²SCAN", "program": "our DFT code", "energy_above_hull_meV_per_atom": 0, "magnetic_order": "none"}, "notes_on_the_results": {"notes": ["What a shell has below the lowest energy that is counted, as in the 2s bands of N, O and F, is left out, so its count can be short. That limit may run through a band here, so the marks and centres of B 2p may depend on it.", "The remaining notes are on the crystal's structure and ground state.", "The ground state's band edges weren't searched for again with spin–orbit coupling, so its gap with that may be too wide.", "Without spin–orbit coupling, a wide gap in r²SCAN of an oxide of Bi is typically within about 10% of the measured edge of absorption."]}, "run_times": {"this_property": ["Our DFT code, r²SCAN single point with density of states (68 atoms, 3×3×3 k-mesh, 245-point k-mesh for the density of states): 3.5 min on 16 vCPUs (AMD EPYC)."]}}